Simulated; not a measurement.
{"defect": "a vacancy of O", "passivant": "F", "place": "3.1 Å into the amorphous SiO₂ from interface 1, the Si face, (0001), of 4H-SiC under SiO₂", "stack": "SiO₂ on the polar faces of 4H-SiC", "series": ["the passivants of one O vacancy (at O232, a vacancy of O) in a stack of SiO₂ on the polar faces of 4H-SiC, by the passivant", "F at the O vacancy of amorphous SiO₂ in a stack of SiO₂ on the polar faces of 4H-SiC, by its depth at interface 1, the Si face, (0001), of 4H-SiC under SiO₂"], "model": "The clean cell has 282 atoms and is 11.1 × 11.1 Å in the plane. It repeats 15 Å of 4H-SiC and 11 Å of amorphous SiO₂, with no vacuum. In the plane the 4H-SiC has r²SCAN's lattice constant (a = 3.078 Å). The film is one small, fully bonded network of about 2.2 g/cm³, which stands in for the glass. Interface 1 has 11 Si–O bonds to the film, with one C adatom on three Si. Interface 2 has eight C–Si and three C–O bonds to the film. The cell is one of 48 networks that were annealed by switching bonds under a model of springs, with eight H atoms on chosen sorts of site. The learned potential PET-MAD relaxed the lowest, and r²SCAN chose among eight for a low energy, a clean gap, a small field in the channel and a usual density. The cell was aged until 47 anneals and pushes with PET-MAD proposed nothing that r²SCAN put 0.01 eV lower. r²SCAN then relaxed its atoms and its period. A real interface has many local structures, and this is only one.", "method": "Plane-wave PAW DFT in our DFT code, with waves that fade out about a cutoff of 510 eV and end at 561, the one k-point (¼, ¼, ¼) and 0.01 eV of Gaussian smearing. The meta-GGA r²SCAN and the screened hybrid HSE06 each relaxed all the atoms, at a fixed lattice. The learned potential PET-MAD, which knows no charge, relaxed 48 starts of the bare defect and 50 with the passivant, and proposed their forms. Rough neutral single points, and then the relaxed states' orbitals, suggested which charges could be stable with the Fermi level between about -1.6 and 4.7 eV on HSE06's scale below. No charge past ±4 was tried, nor past ±2 in a cell that differs from the clean one only by an O atom or an added H. r²SCAN relaxed the likeliest forms, and any that were built by rule, with the charge +2, +1 or 0 when bare and +1, 0 or −1 with the passivant. In each charge that the bare defect or the passivated one held, it also relaxed any new form among the lowest two that another learned potential found from those forms and 32 or more distortions. For the bare and the passivated defect that search had two rounds, whose starts and forms are counted together, repeats included. The second had more and other distortions, and handed up to twice as many forms to r²SCAN. HSE06 relaxed the lowest of them, and further starts. Each charge's lowest state was then solved again with a free spin and a search for lower electronic states. A charge counts only if it stays at the defect, and its periodic images are removed by this study's own solution of Komsa and Pasquarello's model for layered dielectrics. The single points are only of the charges that HSE06 holds. So small a cell can't show a shallow level. A layer's band edges are calculated apart, in the same functional on a k-mesh, and lined up by the potential at its inner atoms. They are the bulk material's, and lack a thin layer's confinement, though a monolayer's are those of the lone sheet. A crystal's have r²SCAN's shift from spin–orbit coupling, which nothing else has, and a glass's lie in the tails of its bands. No energy has vibrations or temperature.", "known_errors": "Against 10 measured activation energies of H₂'s reaction with dangling bonds and of the H's loss, with zero-point terms, HSE06 was 0.35 eV off on average (16% of their size). That missed our marks, but beat predicting no change between like cases. The others' mean misses were: HISS 0.36 eV (17%), r²SCAN 0.39 eV (18%). At the Si and Ge of a channel, its barriers counted from H₂ in the gas were on average 0.33 eV too low (21%), and its energies to free an H atom 0.48 eV too high (18%). Some of the measured barriers count from H₂ dissolved in the oxide, which could move that first error by 0.1 eV (6%) either way. Those are all in Si, SiGe, SiC or SiO₂, and no other material's, passivant's or step's energy was checked. r²SCAN's anharmonic X–H stretches were on average 2.6% from 12 measured ones, some of them on free surfaces. That failed our check, as it did no better between like cases than predicting no change. Against 10 measured levels of dangling bonds at Si and SiC under SiO₂, HSE06 was 0.58 eV off on average (28% of the gap). That failed our check, as it did no better between like cases than predicting no change. On Si its +1/0 levels were on average 0.31 eV too low (28%), and its 0/−1 levels 0.13 eV too high (12%). On SiC those of a C adatom over a second-layer C, which may not be the measured centre, were 2.01 eV too high (62%). On the hollow site, which was tried afterwards, its +1/0 level was 0.43 eV too low (13%), and its 0/−1 level 0.92 eV too high (28%). Against 46 measured levels of main-group defects in bulk crystals, placed in the middle of such stacks' channels, HSE06 gave a value for 43, and was 0.13 eV off on average (7% of the gap). That missed our marks, but beat predicting no change between like cases. Against 24 measured levels of transition metals placed likewise, HSE06 was 0.18 eV off on average (13% of the gap). That passed our check. Against 9 measured levels in insulators, which are less surely assigned, HSE06 gave a value for 7, and was 0.54 eV off on average (8% of the insulator's calculated gap), mostly too low. That missed our marks, but beat predicting no change between like cases. Against 36 measured valence offsets at insulators, HSE06 was 0.73 eV off on average (36% of their size), mostly too low. That missed our marks, but beat predicting no change between like cases. HSE06's isotropic hyperfine couplings were a median of 22% from 9 measured ones. That missed our marks, but beat predicting no change between like cases. This stack's HSE06 barrier for holes from 4H-SiC into amorphous SiO₂, at its (0001) face, is 0.64 eV (23%) under the median of 4 laboratories' measurements, which span 1.1 eV. This stack's HSE06 barrier for electrons from the valence edge of 4H-SiC into amorphous SiO₂, at its (0001) face, is 0.72 eV (12%) under one laboratory's measurement. A 4×4 k-mesh moved r²SCAN's formation energies of seven defects by up to 0.03 eV (about 1%) in a stack on Si that is 12 Å wide, and a Si vacancy's by 0.18 eV (about 5%) in one of 11 Å. The search for forms had one round unless the method says two, and it can miss a lower one, above all in a glass. After one round, a harder search put some charge over 0.1 eV lower in r²SCAN in 18 of 70 random defects, by 0.55 eV on average (19% of those formation energies) and up to 1.3. After two, a third round did so in 8 of 50 others, by 0.47 eV on average (23% of those formation energies) and up to 1.0. A state with fewer than two unpaired electrons had our DFT code's light search for lower electronic states, and its standard one lowered none of 180 such states. In 139 defects, VASP's r²SCAN levels on the same structures differed by 0.02 eV on average (0.8% of the first layer's HSE06 gap). In 73 cases drawn at random, a wider search from another seed found a passivated form over 0.1 eV lower in r²SCAN for 21, by up to 3.44 eV (74% of its binding energy). In 69 cases, VASP's r²SCAN binding energy on the same structures differed by 0.03 eV on average (0.5%).", "notes": ["The lone interstitial: In HSE06's charge 0 it brings the new bond Si203–F283. In HSE06's charge −1 it brings the new bond Si203–F283. ", "Bare: The defect may have further levels in its own layer's wider gap, since a charge whose orbital lies in the bands of 4H-SiC can't be kept on it here.", "With the passivant: In charge +1 the atoms ended in different forms in HSE06 and r²SCAN, so part of their difference is one of structure.", "With the passivant: The defect may have further levels in its own layer's wider gap, since a charge whose orbital lies in the bands of 4H-SiC can't be kept on it here."], "conventions": "Edges, levels and orbitals count from each functional's own valence edge of 4H-SiC, where that layer comes nearest to the bare defect, though a lone interstitial inside that layer counts from the edge at its own place. A built-in field makes that edge vary with depth, which moves any energy that changes the charge. A binding energy is what it takes to remove the passivant, and a reaction energy is negative where passivation gives energy off. An energy at an edge or at mid-gap has the Fermi level there in 4H-SiC, and each defect in its lowest held charge. Atoms keep their numbers in the clean stack, added ones follow those, and z runs across the layers. Each near atom is at its periodic image nearest the defect, so a bond may cross the cell's edge. An IAO charge is an atom's charge in our DFT code's intrinsic atomic orbitals.", "band_edges_eV": {"HSE06": {"4H-SiC": {"valence": 0.0, "conduction": 3.13}, "amorphous SiO₂": {"valence": -2.3, "conduction": 5.17}}, "HISS": {"4H-SiC": {"valence": 0.0, "conduction": 3.67}, "amorphous SiO₂": {"valence": -2.66, "conduction": 5.89}}, "TASK": {"4H-SiC": {"valence": 0.0, "conduction": 2.96}, "amorphous SiO₂": {"valence": -2.13, "conduction": 6.37}}, "r²SCAN": {"4H-SiC": {"valence": 0.0, "conduction": 2.6}, "amorphous SiO₂": {"valence": -1.87, "conduction": 4.49}}, "G₀W₀ from HSE06, in the bulk crystal, on HSE06's scale, with no like correction to the defect's levels": {"known_error": "G₀W₀'s edges aren't shown to be better than the hybrids'. It has no vertex terms or vibrations, its gap of Si is 1.41 eV, or 26% over the 1.12 measured at room temperature, and a start from r²SCAN made seven crystals' gaps 6 to 15% narrower.", "4H-SiC": {"valence": -0.68, "conduction": 3.01}}}, "binding_energy_eV": {"against a free F atom": {"with both in charge +1": {"HSE06": 6.83, "HISS": 7.0, "r²SCAN": 7.01}, "with both in charge 0": {"HSE06": 4.31, "HISS": 4.54, "r²SCAN": 4.61}, "at the valence edge": {"HSE06": 5.67, "HISS": 5.53, "r²SCAN": 6.38}, "at mid-gap": {"HSE06": 5.37, "HISS": 5.69, "r²SCAN": 5.4}, "at the conduction edge": {"HSE06": 4.46, "HISS": 4.68, "r²SCAN": 4.7}}, "against interstitial F, as found at one place 3.2 Å into the amorphous SiO₂": {"at the valence edge, where HSE06 gives that the charge 0": {"HSE06": 5.1, "r²SCAN": 5.26}, "at mid-gap, where HSE06 gives that the charge −1": {"HSE06": 3.39, "r²SCAN": 2.98}, "at the conduction edge, where HSE06 gives that the charge −1": {"HSE06": 0.92, "r²SCAN": 0.98}}}, "reaction_energy_at_mid-gap_eV": {"exchanging atoms with F₂ molecules": {"HSE06": -4.59, "HISS": -5.04, "r²SCAN": -4.55}, "from HF, giving off 1/2 H₂": {"HSE06": -1.69, "HISS": -2.0, "r²SCAN": -1.73}}, "effect on the gap of 4H-SiC": {"bare, it has a deep level in the gap; with the passivant, it has a deep level in the gap": ["HSE06", "HISS", "TASK", "r²SCAN"]}, "lowest_held_charges_as_the_Fermi_level_rises_through_that_gap": {"bare": {"HSE06": ["+2", "0"], "HISS": ["+2", "0"], "TASK": ["+2", "0"], "r²SCAN": ["+2", "0"]}, "passivated": {"HSE06": ["+1", "0", "−1"], "HISS": ["+1", "0", "−1"], "TASK": ["+1", "0", "−1"], "r²SCAN": ["+1", "0", "−1"]}}, "charge_transition_levels_eV": {"bare": {"+2/+1, which are never the lowest together in HSE06": {"HSE06": 1.15, "HISS": 1.47, "TASK": 0.73, "r²SCAN": 0.63}, "+2/0": {"HSE06": 0.63, "HISS": 1.0, "TASK": 0.07, "r²SCAN": 0.16}, "+1/0, which are never the lowest together in HSE06": {"HSE06": 0.11, "HISS": 0.53, "TASK": -0.58, "r²SCAN": -0.31}}, "passivated": {"+1/0": {"HSE06": 2.62, "HISS": 2.99, "TASK": 1.96, "r²SCAN": 2.09}, "0/−1": {"HSE06": 2.98, "HISS": 3.54, "TASK": 2.94, "r²SCAN": 2.51}}}, "agreement_of_the_functionals": {"spread_of_the_binding_energy_at_mid-gap": "0.32 eV, or 6% of HSE06's binding energy", "all_give_the_reaction_with_the_elements_one_sign": true}, "bare_at_mid-gap_in_HSE06": [{"charge": "0", "net_spin_moment_mu_B": 0, "atoms": [{"atom": "Si199", "bonds_angstrom": {"O274": 1.61, "O272": 1.618, "O280": 1.646, "Si215": 2.479}, "bond_angles_degrees": [92.1, 103.5, 103.8, 106.5, 106.6, 139.1], "iao_charge": 1.38, "iao_charge_in_the_clean_stack": 1.83}, {"atom": "Si215", "bonds_angstrom": {"O278": 1.625, "O253": 1.627, "O250": 1.647, "Si199": 2.479}, "bond_angles_degrees": [96.9, 103.6, 103.8, 106.0, 111.2, 134.5], "iao_charge": 1.39, "iao_charge_in_the_clean_stack": 1.83}], "distances_across_the_defect_angstrom": {"Si199–Si215": 2.48}, "new_bonds_angstrom": {"Si199–Si215": 2.48}, "largest_move_of_a_host_atom_angstrom": {"within 5 Å": 0.32, "beyond": 0.18}, "localised_orbitals": [{"eV": -1.21, "spin": "both", "filling": 1.0, "share_on_the_near_atoms": 0.6, "largest_shares": {"Si199": 0.16, "Si215": 0.16, "O272": 0.08, "O278": 0.07}}], "included_correction_for_periodic_images_eV": 0.0}], "passivated_in_HSE06": [{"charge": "+1", "net_spin_moment_mu_B": 0, "atoms": [{"atom": "F283", "bonds_angstrom": {"Si199": 1.577}, "iao_charge": -0.54}, {"atom": "Si199", "bonds_angstrom": {"F283": 1.577, "O274": 1.585, "O272": 1.595, "O280": 1.602}, "bond_angles_degrees": [105.3, 105.4, 109.1, 111.7, 112.1, 112.9], "iao_charge": 1.9, "iao_charge_in_the_clean_stack": 1.83}, {"atom": "Si215", "bonds_angstrom": {"O253": 1.582, "O278": 1.588, "O250": 1.591, "O234": 1.811}, "bond_angles_degrees": [105.0, 106.5, 107.5, 110.3, 110.8, 116.0], "iao_charge": 1.82, "iao_charge_in_the_clean_stack": 1.83}], "distances_across_the_defect_angstrom": {"Si199–Si215": 4.43}, "new_bonds_angstrom": {"Si199–F283": 1.58, "Si215–O234": 1.81}, "largest_move_of_a_host_atom_angstrom": {"within 5 Å": 1.41, "beyond": 0.37}, "included_correction_for_periodic_images_eV": 0.11, "near_atoms_angstrom": {"F283": [-0.06, 0.61, 0.09], "Si199": [-0.33, 1.12, 1.56], "O272": [0.18, -0.05, 2.51], "O253": [1.42, -0.89, -2.1], "O238": [-1.87, -0.26, -2.03], "O280": [-1.9, 1.38, 1.74], "Si215": [2.55, -1.08, -1.0], "O250": [2.08, -2.14, 0.09], "O278": [3.02, 0.33, -0.44], "O274": [0.55, 2.38, 1.93], "O230": [0.69, 2.36, -2.04], "O267": [-3.14, -0.88, 0.2], "Si197": [-0.25, -1.53, 2.94], "O248": [-0.96, 3.29, -0.22], "O254": [0.65, -2.64, 2.21], "O239": [-1.8, -1.71, 2.49], "Si219": [-3.29, -0.73, -1.39], "Si218": [1.32, -3.32, 0.94], "Si205": [0.34, 3.63, -1.11], "O234": [3.95, -1.81, -1.88]}}, {"charge": "0", "net_spin_moment_mu_B": 1, "atoms": [{"atom": "F283", "bonds_angstrom": {"Si215": 1.571}, "iao_charge": -0.54}, {"atom": "Si199", "bonds_angstrom": {"O274": 1.605, "O272": 1.622, "O280": 1.637}, "bond_angles_degrees": [104.8, 110.3, 110.4], "iao_charge": 1.37, "iao_charge_in_the_clean_stack": 1.83}, {"atom": "Si215", "bonds_angstrom": {"F283": 1.571, "O253": 1.591, "O278": 1.602, "O250": 1.613}, "bond_angles_degrees": [106.6, 108.0, 108.6, 109.4, 109.5, 114.4], "iao_charge": 1.89, "iao_charge_in_the_clean_stack": 1.83}], "distances_across_the_defect_angstrom": {"Si199–Si215": 4.14}, "new_bonds_angstrom": {"Si215–F283": 1.57}, "largest_move_of_a_host_atom_angstrom": {"within 5 Å": 1.18, "beyond": 0.15}, "hirshfeld_spins": {"Si199": 0.65}, "hyperfine_couplings_MHz": [{"atom": "Si199", "isotope": "Si-29", "isotropic": -1034.3, "principal_values": [-1149.7, -976.8, -976.4]}, {"atom": "O272", "isotope": "O-17", "isotropic": -52.5, "principal_values": [-78.9, -39.9, -38.7]}, {"atom": "O274", "isotope": "O-17", "isotropic": -55.6, "principal_values": [-78.1, -44.9, -43.8]}, {"atom": "O280", "isotope": "O-17", "isotropic": -46.7, "principal_values": [-72.4, -34.4, -33.4]}], "localised_orbitals": [{"eV": 0.72, "spin": "up", "filling": 1.0, "share_on_the_near_atoms": 0.9, "largest_shares": {"Si199": 0.6, "O272": 0.1, "O280": 0.1, "O274": 0.09}}, {"eV": 4.03, "spin": "down", "filling": 0.0, "share_on_the_near_atoms": 0.55, "largest_shares": {"Si199": 0.37, "O272": 0.06}}], "included_correction_for_periodic_images_eV": 0.0}, {"charge": "−1", "net_spin_moment_mu_B": 0, "atoms": [{"atom": "F283", "bonds_angstrom": {"Si215": 1.724}, "iao_charge": -0.59}, {"atom": "Si199", "bonds_angstrom": {"O274": 1.626, "O272": 1.643, "O280": 1.673, "Si215": 2.46}, "bond_angles_degrees": [93.0, 101.4, 103.1, 103.7, 115.9, 133.2], "iao_charge": 1.28, "iao_charge_in_the_clean_stack": 1.83}, {"atom": "Si215", "bonds_angstrom": {"O253": 1.677, "O250": 1.7, "O278": 1.718, "F283": 1.724, "Si199": 2.46}, "iao_charge": 1.47, "iao_charge_in_the_clean_stack": 1.83}], "distances_across_the_defect_angstrom": {"Si199–Si215": 2.46}, "new_bonds_angstrom": {"Si199–Si215": 2.46, "Si215–F283": 1.72}, "largest_move_of_a_host_atom_angstrom": {"within 5 Å": 0.37, "beyond": 0.2}, "localised_orbitals": [{"eV": 0.75, "spin": "both", "filling": 1.0, "share_on_the_near_atoms": 0.92, "largest_shares": {"Si199": 0.31, "Si215": 0.18, "O278": 0.14, "F283": 0.11}}], "included_correction_for_periodic_images_eV": 0.18}], "higher_forms_with_the_passivant": {"charge +1": {"HSE06": [{"eV_higher": 0.03, "net_spin_moment_mu_B": 0, "new_bonds_angstrom": {"Si199–F283": 1.76, "Si215–F283": 1.78}}], "r²SCAN": [{"eV_higher": 0.03, "net_spin_moment_mu_B": 0, "new_bonds_angstrom": {"Si199–F283": 1.58, "Si215–O234": 1.82}}]}, "charge 0": {"r²SCAN": [{"eV_higher": 0.16, "net_spin_moment_mu_B": 1, "new_bonds_angstrom": {"Si215–F283": 1.59}}, {"eV_higher": 0.28, "net_spin_moment_mu_B": 1, "new_bonds_angstrom": {"Si199–F283": 1.58}}, {"eV_higher": 0.32, "net_spin_moment_mu_B": 1, "new_bonds_angstrom": {"Si199–F283": 1.57}}, {"eV_higher": 0.36, "net_spin_moment_mu_B": 1, "new_bonds_angstrom": {"Si199–F283": 1.57, "Si215–O234": 1.67}, "broken_bonds_angstrom": {"Si180–O234": 2.66}}, {"eV_higher": 0.44, "net_spin_moment_mu_B": 1, "new_bonds_angstrom": {"Si199–F283": 1.59, "Si215–O234": 1.67}, "broken_bonds_angstrom": {"Si180–O234": 2.65}}]}, "charge −1": {"r²SCAN": [{"eV_higher": 0.23, "net_spin_moment_mu_B": 0, "new_bonds_angstrom": {"Si199–Si215": 2.45, "Si217–F283": 1.8}}, {"eV_higher": 0.35, "net_spin_moment_mu_B": 0, "new_bonds_angstrom": {"Si215–F283": 1.57}}, {"eV_higher": 0.9, "net_spin_moment_mu_B": 0, "new_bonds_angstrom": {"Si199–F283": 1.57}}]}}, "run_times": ["r²SCAN relaxation in our DFT code, 28 runs (281 to 283 atoms): 48 to 1,543 s each on 16 vCPUs (AMD EPYC, Intel Xeon, Intel Xeon 6975P-C).", "search of the defect's forms with the learned potential PET-MAD, 6 runs (281 to 283 atoms): 253 to 644 s each on 16 vCPUs (AMD EPYC, Intel Xeon).", "r²SCAN single point with a search for lower states in our DFT code, 5 runs (281 to 283 atoms): 100 to 259 s each on 16 vCPUs (AMD EPYC, AMD EPYC 9755).", "r²SCAN rough single points on the proposed forms in our DFT code, 15 runs (281 to 283 atoms): 24 to 178 s each on 16 vCPUs (AMD EPYC, AMD EPYC 9755, Intel Xeon, Intel Xeon 6975P-C).", "relaxations with a learned potential, and not DFT, 14 runs (281 to 283 atoms): 6 to 21 s each on one shared H100.", "HSE06 relaxation in our DFT code, 4 runs (282 to 283 atoms): 221 to 4,913 s each on 16 vCPUs (AMD EPYC, Intel Xeon, Intel Xeon 6975P-C).", "HSE06 single point with a search for lower states in our DFT code, 4 runs (281 to 282 atoms): 29 to 39 s each on one H200.", "HSE06 relaxation in our DFT code, 4 runs (281 atoms): 13 to 22 s each on one H200.", "HISS single point with a search for lower states in our DFT code, 4 runs (281 to 282 atoms): 42 to 59 s each on one H200.", "TASK single point with a search for lower states in our DFT code, 4 runs (281 to 282 atoms): 84 to 267 s each on 16 vCPUs (AMD EPYC, Intel Xeon).", "r²SCAN relaxation in our DFT code, 17 runs (282 atoms): 11 to 32 s each on one H100.", "r²SCAN single point with a search for lower states in our DFT code, 3 runs (282 atoms): 12 to 14 s each on one H100.", "HSE06 relaxation in our DFT code, 4 runs (282 atoms): 15 to 22 s each on one H100.", "HSE06 single point with a search for lower states in our DFT code, 3 runs (282 atoms): 30 to 44 s each on one H100.", "HISS single point with a search for lower states in our DFT code, 3 runs (282 atoms): 46 to 72 s each on one H100.", "TASK single point with a search for lower states in our DFT code, 3 runs (282 atoms): 11 to 20 s each on one H100.", "HSE06 single point with a search for lower states in our DFT code, 2 runs (283 atoms): 767 to 952 s each on 32 vCPUs (AMD EPYC, Intel Xeon)."]}